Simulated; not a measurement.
{"formula": "Cu2CdGeTe3S", "space_group": "Cm", "property": "point defect", "of": {"defect": "Cu vacancy"}, "method": {"name": "HSE06 supercell at one k-point, with the atoms held where r²SCAN+rVV10 left them after a search in PBEsol, and corrected for its size", "program": "VASP 6.6.1, with our DFT code for the band gap and the permittivities, and pydefect 0.10.1 for the correction", "known_error": "This sort of defect wasn't checked systematically, but donors' levels deeper than 0.1 eV were 0.3 eV from measured ones on average, and anion vacancies' 0.5 eV."}, "notes": ["A shallow level's depth isn't the hybrid's own, since the model takes its mass and permittivity from the study in r²SCAN.", "The remaining notes are on the crystal's structure and ground state.", "The ground state's two gaps alone don't show whether spin–orbit coupling has inverted the bands.", "r²SCAN+rVV10 puts Cu's and Ag's filled d levels too high, so such a compound's gap is typically 0.6 to 1.1 eV too narrow, and can close."], "caution": "Some of these results are doubtful; see the notes after them.", "values": {"host_band_gap_eV": 0.76, "stable_charges": [0, -1], "transition_levels": [{"charges": "0/-1", "above_valence_band_eV": 0.03, "below_conduction_band_eV": 0.73, "kind": "shallow acceptor"}]}, "structure": {"cell": {"a": 8.445, "b": 8.477, "c": 7.086, "beta": 125.56}, "sites": [["Cu", "4b", 0, 0.2242, 0], ["Cd", "2a", 0.4713, 0, 0.4572], ["Ge", "2a", 0.0076, 0, 0.4664], ["Te", "2a", 0.6253, 0, 0.1921], ["Te", "4b", 0.1309, 0.2377, 0.7524], ["S", "2a", 0.0962, 0, 0.2144]], "relaxed_in": "r²SCAN+rVV10", "starting_structure": "a calculated one from the Open Quantum Materials Database"}, "ground_state": {"method": "r²SCAN+rVV10", "program": "our DFT code", "energy_above_hull_meV_per_atom": 34, "magnetic_order": "none"}, "notes_on_the_results": {"notes": ["Charges from +1 to −1 were calculated, in a supercell of 48 atoms whose images lie 11.0 Å apart. There, at one mean-value k-point, away from Γ, VASP relaxed six defect structures with PBEsol, and then, with r²SCAN+rVV10, the best at each charge that the defect held. A relaxation stops, often at its first step in the second functional, once it is predicted to gain under 4 meV more in the first or 8 meV in the second, and that gain is counted. One that runs out of steps may have up to 50 meV left. The size correction (after Kumagai and Oba) uses a static permittivity of 12.4 to 13.9 by axis, from our DFT code's perturbation theory with r²SCAN. That functional gives this crystal a direct gap of only 0.28 eV, so the permittivity is a rough one, from a coarse k-mesh that avoids the points of high symmetry.", "VASP then ran HSE06 on two of the defect's structures and on the perfect cell, with the atoms held. Those are the states that were stable in r²SCAN or might become so, and the hybrid hasn't tested any other charge. The valence-band top is the perfect cell's highest level, moved by r²SCAN's step from its k-point to the true top, and the gap of 0.8 eV is HSE06's by our DFT code. These values leave out spin–orbit coupling, which narrows the ground state's gap by 0.08 eV.", "As the Fermi level rises through the gap, the defect's charge goes from 0 to −1. (0/−1) is shallow: no deeper state of its hole was found, and a hydrogen-like model with a calculated band mass of 0.34 free-electron masses binds it by roughly 0.026 eV. No positive state was found to be stable in the gap.", "Counting from the valence-band top, the study from r²SCAN+rVV10's energies, in the same gap, has (0/−1) shallow, about 0.026 eV from the valence-band top by a hydrogen-like model.", "At a charge of −1, its nearest S (at first 2.27 Å away) moves by under 0.05 Å on average, and its 3 nearest Te (at first 2.56 to 2.60 Å away) move about 0.15 Å inwards.", "In HSE06 some of the charge is in a band at a charge of 0, so that state is left out.", "These further numbers aren't settled. A state at a charge of 0 isn't counted, since some of the charge is in a band. If it is counted, then by HSE06's own states, at 0 and −1, (0/−1) lies 0.00 eV above the valence-band top. The energy of so spread a hole depends on the cell. At its one k-point, the perfect crystal's highest filled level lies 0.20 eV below the valence-band top, and the hole gains up to 0.11 eV by exchange with itself."]}, "run_times": {"this_property": ["Our DFT code, r²SCAN single point, 2 runs (8 atoms): 8 s (48 k-points) and 20 s (200 k-points) on 4 vCPUs (AMD EPYC).", "Our DFT code, r²SCAN single point with band energies (8 atoms, 120 k-points, bands at 172 k-points): 15 s on 16 vCPUs (AMD EPYC).", "Our DFT code, r²SCAN single point with band energies, 2 runs (8 atoms): 13 s (120 k-points, bands at 10 k-points) and 16 s (100 k-points, bands at 4 k-points) on 4 vCPUs.", "Our DFT code, HSE06 single point with band energies, 2 runs (8 atoms, 75 k-points): 62 s (bands at 3 k-points) and 2.4 min (bands at 5 k-points) on 16 vCPUs.", "Our DFT code, HSE06 single point (8 atoms, 75 k-points): 70 s on 16 vCPUs (AMD EPYC).", "Our DFT code, r²SCAN DFPT permittivity and Born charges with their ground state (8 atoms, 45 k-points): 10 min on 4 vCPUs (Intel Xeon 6975P-C).", "Our DFT code, r²SCAN DFPT Γ-point phonons with their ground state (8 atoms, 45 k-points): 47 min on 4 vCPUs (Intel Xeon 6975P-C).", "pydefect, finite-size charge corrections, 6 runs: 2 s each on 4 vCPUs, summing to 12 s.", "Its runs, timed or not, include those on the perfect crystal, and the semilocal search for the defect's structures."]}}